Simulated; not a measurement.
{"material": "amorphous Si₈₈Mg₁₂ oxynitride with 59% N", "family": "silicate glasses and oxynitrides", "design": {"base": "Si", "second": "Mg", "second_percent": 12, "third": null, "third_percent": 0, "fourth": null, "fourth_percent": 0, "nitrogen": 59}, "nominal_atomic_percent": {"Mg": 4.89, "N": 34.94, "O": 24.28, "Si": 35.89}, "method": "One cell of this glass, which learned potentials quenched from the melt and DFT then relaxed. One cell's values scatter about the glass's. Springs kept the hot anions from pairing. So fast a quench leaves more disorder than a real glass has, and the composition may really crystallise or unmix. VASP then calculated the cells in r²SCAN+rVV10 at one k-point, without spin. A cell counts as relaxed if no force is over 0.15 eV/Å. A learned potential proposes how the ions follow a strain or a field, and directions in which it slides are pinned. That can leave one cell's modulus a fifth too high. The moduli are Voigt's averages, an upper bound. Neighbours are counted within 1.32 times the cation's usual distance to its three nearest anions, and their means are over the cations. The mean bond length averages each kind of bond's median. The formation energy is from the elements' crystals and molecules, whose runs had their own cutoff and k-meshes, with no correction. The electrons' responses are plain r²SCAN's. The spectrum is of independent electrons on a finer mesh, with the empty bands raised by HSE06's shift. Tauc's line is fitted where α is 30,000 to 200,000 per cm, and no gap is given where it ends well below the cells' lowest transitions. The index is at 633 nm, from ε∞ in a finite field, with that spectrum's dispersion.", "check_against_measurements": {"summary": "Against measurements on dense films and bulk glasses of oxides and oxynitrides, this method's mean error, and its root-mean-square error in a change, were: density 1% low and 5% (45 cases); Young's modulus 18% low and 21% (29 cases); index 1% high and 3% (34 cases); dielectric constant κ 3% low and 37% (76 cases); Tauc gap 13% low and 23% (31 cases, and 1 with no value). Over amorphous materials of all sorts, they were 1% high and 2% for 50 bond lengths, and 1% high and 13% for 53 coordination numbers. No formation energy or thermal conductivity was compared.", "properties": {"density": {"bar": "met", "least_change_taken_as_resolved": "12%"}, "Young's modulus": {"bar": "missed, with an error in a change of 21% (23% among films), against a bar of 11% and 64% for predicting no change", "least_change_taken_as_resolved": "26%"}, "refractive index": {"bar": "missed, with an error in a change of 4.1% among films, against a bar of 3.5% and 19% for predicting no change", "least_change_taken_as_resolved": "7%"}, "dielectric constant κ": {"bar": "missed, with an error in a change of 37% (45% among films), against a bar of 15% and 90% for predicting no change", "least_change_taken_as_resolved": "45%"}, "Tauc gap": {"bar": "missed, with an error in a change of 23%, against a bar of 9% and 39% for predicting no change", "least_change_taken_as_resolved": "26%"}, "mean bond length": {"bar": "missed, with an error in a change of 2.7% among films, against a bar of 2% and 22% for predicting no change", "least_change_taken_as_resolved": "4%"}, "mean coordination number": {"bar": "missed, with an error in a change of 13% (15% among films), against a bar of 10% and 69% for predicting no change", "least_change_taken_as_resolved": "17%"}}}, "atoms_in_the_cell": {"Mg": 5, "N": 36, "O": 25, "Si": 37}, "density_g_per_cm3": 2.834, "youngs_modulus_gpa": 174.616, "mean_coordination": 4.048, "mean_bond_length_angstrom": 1.754, "formation_energy_ev_per_atom": -1.786, "static_dielectric_constant": 7.422, "refractive_index": 1.824, "tauc_gap_ev": 5.382, "bulk_modulus_gpa": 124.421, "shear_modulus_gpa": 68.959, "electronic_dielectric_constant": 3.253, "hse06_gap_between_levels_at_gamma_ev": 4.722, "failures": [], "structure_from_the_learned_potential": {"cubic_cell_side_angstrom": 10.673, "positions_angstrom": {"Mg": [[10.369, 3.817, 9.258], [8.322, 1.346, 9.9], [7.887, 6.603, 9.074], [9.431, 9.01, 0.32], [2.886, 5.056, 9.584]], "N": [[7.473, 9.658, 4.111], [5.294, 5.288, 5.917], [3.41, 3.087, 5.86], [4.861, 2.024, 1.721], [9.855, 10.555, 7.771], [5.794, 1.003, 5.501], [6.271, 2.547, 7.595], [9.014, 4.475, 3.317], [7.245, 1.502, 3.137], [7.936, 4.699, 6.031], [0.412, 1.91, 6.024], [2.741, 5.87, 6.204], [3.827, 5.909, 3.538], [2.765, 0.431, 6.257], [8.808, 2.464, 1.025], [5.373, 3.43, 4.017], [4.624, 0.077, 8.125], [9.129, 6.936, 4.774], [7.059, 4.749, 8.364], [0.448, 7.296, 6.968], [4.204, 4.503, 8.272], [8.724, 1.342, 5.499], [6.3, 0.788, 10.353], [3.411, 8.016, 1.43], [10.242, 9.116, 4.749], [1.444, 3.249, 10.165], [7.051, 10.51, 8.053], [9.818, 0.599, 3.148], [0.259, 4.71, 1.486], [5.492, 6.682, 1.246], [1.866, 0.219, 8.928], [10.085, 5.908, 9.531], [9.11, 2.636, 8.069], [6.776, 5.926, 3.632], [2.973, 5.153, 0.898], [8.285, 5.557, 0.945]], "O": [[8.186, 10.307, 1.46], [0.407, 8.62, 9.335], [1.348, 0.345, 4.077], [7.729, 7.91, 2.005], [2.951, 0.095, 1.694], [2.064, 2.594, 7.931], [6.73, 3.889, 1.886], [10.068, 0.129, 10.336], [1.492, 7.385, 4.538], [3.664, 1.753, 10.113], [8.455, 8.554, 9.211], [10.253, 7.485, 1.1], [1.972, 6.595, 8.736], [5.666, 9.44, 1.945], [2.893, 8.64, 7.35], [1.19, 5.005, 4.055], [2.239, 2.717, 2.032], [5.362, 8.84, 10.056], [3.653, 1.302, 3.913], [0.212, 2.804, 3.605], [6.802, 7.115, 7.474], [8.308, 8.82, 6.479], [3.277, 9.356, 3.861], [1.039, 9.189, 2.351], [5.656, 3.395, 10.238]], "Si": [[7.319, 0.699, 4.653], [7.047, 6.399, 1.945], [2.662, 9.258, 2.285], [2.186, 7.166, 7.171], [5.169, 1.928, 0.057], [8.613, 1.159, 2.092], [0.192, 9.998, 3.467], [6.681, 5.677, 6.876], [0.034, 7.542, 5.307], [6.078, 2.672, 2.683], [0.331, 7.097, 8.722], [2.228, 1.926, 9.41], [3.044, 10.249, 7.741], [0.024, 4.327, 3.155], [0.274, 10.259, 9.087], [2.81, 10.671, 4.651], [8.255, 5.447, 4.498], [8.35, 3.976, 1.702], [8.593, 8.628, 4.928], [3.819, 6.279, 1.789], [5.033, 8.327, 0.908], [3.345, 1.572, 2.216], [7.201, 9.386, 2.438], [5.319, 5.194, 4.217], [5.918, 0.892, 7.242], [5.662, 3.792, 8.682], [8.414, 9.531, 7.897], [2.083, 2.056, 6.427], [9.974, 6.017, 0.65], [9.699, 1.408, 6.969], [4.651, 2.276, 4.995], [5.819, 10.249, 9.313], [3.885, 4.645, 6.65], [10.227, 1.662, 4.512], [1.779, 3.952, 1.015], [7.787, 3.5, 7.348], [2.382, 6.006, 4.512]]}}, "structure_relaxed_by_dft": {"cubic_cell_side_angstrom": 10.656, "positions_angstrom": {"Mg": [[10.315, 3.794, 9.281], [8.302, 1.343, 9.877], [7.88, 6.584, 9.093], [9.428, 9.003, 0.318], [2.869, 5.05, 9.574]], "N": [[7.459, 9.64, 4.087], [5.294, 5.289, 5.919], [3.404, 3.097, 5.852], [4.852, 2.033, 1.724], [9.846, 10.523, 7.746], [5.784, 0.996, 5.487], [6.258, 2.545, 7.58], [8.996, 4.466, 3.308], [7.247, 1.513, 3.126], [7.929, 4.694, 6.021], [0.412, 1.909, 6.023], [2.728, 5.856, 6.196], [3.827, 5.903, 3.537], [2.777, 0.444, 6.245], [8.795, 2.464, 1.004], [5.373, 3.433, 4.021], [4.619, 0.064, 8.108], [9.111, 6.928, 4.764], [7.056, 4.741, 8.356], [0.444, 7.287, 6.957], [4.199, 4.503, 8.274], [8.714, 1.335, 5.484], [6.289, 0.773, 10.347], [3.397, 7.995, 1.42], [10.224, 9.107, 4.733], [1.422, 3.224, 10.16], [7.042, 10.496, 8.045], [9.81, 0.605, 3.134], [0.241, 4.697, 1.478], [5.474, 6.653, 1.237], [1.861, 0.216, 8.911], [10.059, 5.894, 9.515], [9.084, 2.616, 8.065], [6.767, 5.922, 3.625], [2.953, 5.134, 0.905], [8.271, 5.549, 0.935]], "O": [[8.181, 10.285, 1.445], [0.408, 8.605, 9.332], [1.345, 0.347, 4.078], [7.713, 7.891, 1.977], [2.955, 0.093, 1.678], [2.071, 2.583, 7.926], [6.723, 3.89, 1.878], [10.049, 0.141, 10.314], [1.498, 7.385, 4.538], [3.658, 1.747, 10.103], [8.445, 8.539, 9.208], [10.25, 7.476, 1.098], [1.97, 6.588, 8.725], [5.65, 9.419, 1.931], [2.884, 8.634, 7.326], [1.192, 5.01, 4.032], [2.222, 2.705, 2.038], [5.358, 8.812, 10.035], [3.64, 1.314, 3.906], [0.214, 2.807, 3.613], [6.802, 7.117, 7.488], [8.283, 8.815, 6.461], [3.272, 9.339, 3.85], [1.033, 9.179, 2.334], [5.664, 3.38, 10.226]], "Si": [[7.31, 0.696, 4.636], [7.031, 6.376, 1.934], [2.657, 9.242, 2.272], [2.181, 7.158, 7.156], [5.164, 1.917, 0.064], [8.609, 1.159, 2.076], [0.193, 9.987, 3.456], [6.678, 5.68, 6.877], [0.033, 7.538, 5.294], [6.071, 2.678, 2.685], [0.325, 7.084, 8.714], [2.219, 1.915, 9.404], [3.037, 10.241, 7.726], [0.02, 4.323, 3.149], [0.271, 10.241, 9.067], [2.812, 10.656, 4.644], [8.243, 5.44, 4.488], [8.345, 3.969, 1.693], [8.577, 8.618, 4.914], [3.807, 6.261, 1.784], [5.019, 8.299, 0.9], [3.339, 1.573, 2.21], [7.189, 9.365, 2.418], [5.317, 5.193, 4.218], [5.907, 0.888, 7.227], [5.655, 3.789, 8.675], [8.398, 9.511, 7.886], [2.082, 2.065, 6.417], [9.961, 6.009, 0.65], [9.681, 1.401, 6.96], [4.648, 2.281, 4.999], [5.809, 10.227, 9.299], [3.883, 4.647, 6.651], [10.223, 1.652, 4.509], [1.762, 3.936, 1.017], [7.775, 3.492, 7.332], [2.384, 6.001, 4.505]]}}, "run_times": ["melt and quench on the learned potential PET-MAD-S 1.6 (with VASP's single points, to correct its pressure), 6 runs (98 to 103 atoms): 2,980 to 4,328 s each on 4 vCPUs (AMD EPYC, Intel Xeon).", "r²SCAN+rVV10 relaxation in VASP, 6 runs (98 to 103 atoms): 221 to 619 s each on 16 vCPUs (AMD EPYC, Intel Xeon).", "r²SCAN response to a field in VASP, 4 runs (98 to 103 atoms): 415 to 749 s each on 16 vCPUs (Intel Xeon).", "r²SCAN+rVV10 force constants in VASP, 4 runs (98 to 103 atoms): 445 to 876 s each on 16 vCPUs (AMD EPYC, Intel Xeon).", "r²SCAN+rVV10 elastic constants in VASP, 6 runs (98 to 103 atoms): 474 to 815 s each on 16 vCPUs (AMD EPYC, Intel Xeon).", "HSE06 levels in VASP, 4 runs (98 to 103 atoms): 74 to 112 s each on 16 vCPUs (Intel Xeon).", "r²SCAN optical spectrum in VASP, 4 runs (98 to 103 atoms): 313 to 583 s each on 16 vCPUs (AMD EPYC, Intel Xeon)."]}